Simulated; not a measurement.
{"formula": "C12H4Cl4O2", "space_group": "P-1", "property": "relaxed structure and formation energy", "method": {"name": "r²SCAN+rVV10", "program": "dft", "known_error": "On molecular and organic crystals with hydrogen in our tests, none with a Hubbard U, it put 14 formation energies 0.1 eV per atom below their measured enthalpies, and made volumes 5% too small, on average. Its competing phases and elements may have used any of our builds. Put on one zero, their energies agreed within 0.13 meV per atom in nine of ten, but about one magnetic run in fifty ended in another state."}, "notes": ["The hull is built from a list of measured and predicted phases of these elements, in the same method. Most of those were relaxed by a learned potential and then loosely by DFT, which in a few left the potential's cell as it was.", "The cohesive energy is relative to free atoms, and not to free molecules.", "An organic compound can lie far above the hull and still keep, since its bonds change only over high barriers.", "The groups are judged by their atoms' distances, and leave out bonds to metals.", "A label such as C1 counts that element's sites, in the structure's order.", "The formation energy is relative to graphite, H₂ molecules, O₂ molecules and Cl₂ molecules.", "Our list of phases has no other structure of this formula, so none was compared."], "caution": "Some of these results are doubtful; see the notes after them.", "structure": {"cell": {"a": 7.172, "b": 11.001, "c": 11.421, "alpha": 81.3, "beta": 76.68, "gamma": 82.04}, "sites": [["C", "2i", 0.0041, 0.458, 0.4584], ["C", "2i", 0.0209, 0.286, 0.2873], ["C", "2i", 0.1481, 0.6893, 0.6162], ["C", "2i", 0.1565, 0.6087, 0.5362], ["C", "2i", 0.1732, 0.4367, 0.3647], ["C", "2i", 0.1798, 0.3574, 0.284], ["C", "2i", 0.1882, 0.7595, 0.0498], ["C", "2i", 0.1897, 0.7779, 0.1743], ["C", "2i", 0.2121, 0.851, 0.9556], ["C", "2i", 0.2373, 0.0503, 0.758], ["C", "2i", 0.2426, 0.9727, 0.9726], ["C", "2i", 0.2328, 0.902, 0.1853], ["C", "2i", 0.2596, 0.1417, 0.6638], ["C", "2i", 0.2588, 0.0694, 0.8755], ["C", "2i", 0.2557, 0.9934, 0.0911], ["C", "2i", 0.2967, 0.1897, 0.8918], ["C", "2i", 0.3069, 0.2651, 0.6745], ["C", "2i", 0.3212, 0.2811, 0.7978], ["H", "2i", 0.2031, 0.8304, 0.8676], ["H", "2i", 0.2013, 0.9624, 0.7429], ["H", "2i", 0.2874, 0.5959, 0.4682], ["H", "2i", 0.2978, 0.4844, 0.3573], ["H", "2i", 0.278, 0.0833, 0.1092], ["H", "2i", 0.3061, 0.2098, 0.98], ["O", "2i", 0.0288, 0.2112, 0.216], ["O", "2i", 0.1554, 0.6983, 0.2613], ["O", "2i", 0.3325, 0.347, 0.5894], ["Cl", "2i", 0.1493, 0.6147, 0.0295], ["Cl", "2i", 0.2365, 0.1182, 0.5235], ["Cl", "2i", 0.2479, 0.9264, 0.3271], ["Cl", "2i", 0.3397, 0.7693, 0.6096], ["Cl", "2i", 0.3713, 0.4234, 0.8165], ["Cl", "2i", 0.3805, 0.3323, 0.1705]], "relaxed_in": "r²SCAN+rVV10", "before_relaxation": {"source": "a measured one from the Crystallography Open Database", "space_group": "P-1", "cell": {"a": 7.462, "b": 10.913, "c": 11.507, "alpha": 81.56, "beta": 74.21, "gamma": 83.19}, "sites": [["C", "2i", 0.0047, 0.4576, 0.4587], ["C", "2i", 0.0218, 0.2864, 0.2848], ["C", "2i", 0.1459, 0.6861, 0.6184], ["C", "2i", 0.1559, 0.6067, 0.5377], ["C", "2i", 0.1742, 0.4318, 0.3656], ["C", "2i", 0.181, 0.3534, 0.2847], ["C", "2i", 0.1872, 0.7584, 0.0545], ["C", "2i", 0.1958, 0.7767, 0.1775], ["C", "2i", 0.2068, 0.8491, 0.9612], ["C", "2i", 0.2326, 0.0502, 0.7617], ["C", "2i", 0.2422, 0.9732, 0.9748], ["C", "2i", 0.2425, 0.9026, 0.1849], ["C", "2i", 0.2544, 0.1418, 0.6681], ["C", "2i", 0.2563, 0.0697, 0.8783], ["C", "2i", 0.2622, 0.9935, 0.0919], ["C", "2i", 0.2965, 0.1927, 0.8916], ["C", "2i", 0.3036, 0.2667, 0.6763], ["C", "2i", 0.3205, 0.2829, 0.798], ["H", "2i", 0.1974, 0.8318, 0.8846], ["H", "2i", 0.2011, 0.9715, 0.7511], ["H", "2i", 0.2696, 0.5925, 0.4776], ["H", "2i", 0.2829, 0.4713, 0.3617], ["H", "2i", 0.2899, 0.0731, 0.103], ["H", "2i", 0.3061, 0.2097, 0.9682], ["O", "2i", 0.0285, 0.2147, 0.2111], ["O", "2i", 0.166, 0.6968, 0.264], ["O", "2i", 0.3279, 0.3487, 0.5913], ["Cl", "2i", 0.1432, 0.6112, 0.0383], ["Cl", "2i", 0.2279, 0.1176, 0.5297], ["Cl", "2i", 0.2653, 0.9279, 0.3242], ["Cl", "2i", 0.3386, 0.762, 0.6144], ["Cl", "2i", 0.3722, 0.4281, 0.8138], ["Cl", "2i", 0.3832, 0.3233, 0.1726]]}}, "values": {"formation_energy_eV_per_atom": -0.124, "energy_above_hull_meV_per_atom": 295, "cohesive_energy_eV_per_atom": 5.25, "band_gap_eV": 0.92, "gap_is_direct": true, "least_direct_gap_eV": 0.92, "density_g_per_cm3": 1.86, "volume_Å3_per_atom": 13.06, "magnetic_order": "none", "covalent_groups_of_non_metals_per_formula_unit": {"C12H4Cl4O2": 1}, "dimensions_of_bonding": 0, "is_polar": false, "nearest_neighbours_Å": {"C–H": 1.08, "C–O": 1.22, "C–C": 1.35, "C–Cl": 1.71}, "neighbours": {"C1, C11 and C14": "3 C at 1.41 to 1.44 Å", "C2, C8 and C17": "1 O at 1.22 to 1.23 Å and 2 C at 1.46 to 1.47 Å", "C3, C6, C7, C12, C13 and C18": "2 C at 1.35 to 1.47 Å (123° apart) and 1 Cl at 1.71 to 1.72 Å", "C4, C5, C9, C10, C15 and C16": "1 H at 1.08 Å and 2 C at 1.35 to 1.44 Å (C–C–C 121°)", "H1, H2, H3, H4, H5 and H6": "1 C at 1.08 Å", "O1, O2 and O3": "1 C at 1.22 to 1.23 Å", "Cl1, Cl2, Cl3, Cl4, Cl5 and Cl6": "1 C at 1.71 to 1.72 Å"}, "lowest_mixture_of_other_formulas": [{"formula": "C", "share_of_atoms": 0.5}, {"formula": "HCl", "space_group": "Cmc2_1", "share_of_atoms": 0.364, "formation_energy_eV_per_atom": -0.632, "structure_is_from": "the Materials Project"}, {"formula": "CO2", "space_group": "Pa-3", "share_of_atoms": 0.136, "formation_energy_eV_per_atom": -1.384, "structure_is_from": "the Materials Project"}], "energy_above_that_mixture_meV_per_atom": 295}, "measured": ["Measured at 100 K: a = 7.462 Å, b = 10.913 Å, c = 11.507 Å, α = 81.56°, β = 74.21° and γ = 83.19° (Journal of Organic Chemistry, 2022; COD 4039005). The relaxed volume is 3.0% smaller. In the measured cell, the relaxed fractional coordinates put every atom but H within 0.13 Å of its measured place, and every H within 0.20 Å. A measured place of H is often rough, above all where it was found with X-rays, which hardly see H and put it too near the atom that it is bonded to."], "notes_on_the_results": {"notes": ["DFT reaches this structure both by itself and after a learned potential has taken the relaxation's first steps. No distortion of lower symmetry was looked for, except any that an order of spins or orbitals brings, so the crystal may be unstable against one.", "The strongest bonds, judged by their lengths, form separate C₁₂H₄O₂Cl₄ groups, and the shortest contact between those is H–O at 2.23 Å. Between atoms other than H it is C–O at 2.94 Å.", "No moments survive from a start with parallel spins.", "The band gap is direct, at a point near k = (0.02, 0.25, 0.3). The conduction bands are as low at Γ, to within 0.01 eV. Here k is in the reciprocal axes of the conventional cell.", "In our tests on crystals of molecules, so narrow a gap in r²SCAN+rVV10 was typically 25 to 40% narrower than HSE06's, which may itself be too narrow."]}, "run_times": {"relaxation_and_ground_state": ["The learned potential PET-MAD, first guess at the structure, which DFT may not use (66 atoms): 71 s on 4 vCPUs (AMD EPYC).", "r²SCAN+rVV10 single point, 2 runs (66 atoms, 12 k-points, spin-polarised): 15 to 27 s each on 16 vCPUs (Intel Xeon).", "r²SCAN+rVV10 relaxation, 5 runs (66 atoms): from 16 s (8 k-points, 7 steps) to 37 s (12 k-points, 14 steps) on 16 vCPUs, summing to 2.2 min.", "r²SCAN+rVV10 single point with band energies, 2 runs (66 atoms, 36 k-points): 43 s (bands at 111 k-points) and 43 s (bands at 38 k-points) on 16 vCPUs (Intel Xeon).", "Together these used 74 vCPU-minutes."]}}